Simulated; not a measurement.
{"formula": "C10H4O9Sr2", "space_group": "C2/c", "property": "band gap under pressure", "method": {"name": "r²SCAN+rVV10, from cells of slightly less and more volume with the shape and atoms relaxed, at 0 K", "program": "dft", "known_error": "In our tests of r²SCAN on nine mostly stiff crystals without moments, the gap's dE/d ln V was on average 1.0 eV from the measured one and its dE/dP 7 meV per GPa, though a soft crystal's error per GPa can be many times that."}, "notes": ["The remaining notes are on the crystal's structure and ground state.", "The gap in r²SCAN+rVV10 is typically 20 to 30% too narrow, by our tests."], "structure": {"cell": {"a": 8.129, "b": 17.198, "c": 7.614, "beta": 98.36}, "sites": [["Sr", "4e", 0, 0.1682, 0.25], ["Sr", "4e", 0, 0.7785, 0.25], ["H", "8f", 0.0597, 0.0229, 0.8366], ["H", "8f", 0.2245, 0.0254, 0.584], ["C", "8f", 0.0532, 0.423, 0.4778], ["C", "8f", 0.1046, 0.4378, 0.977], ["C", "8f", 0.1151, 0.3427, 0.4444], ["C", "8f", 0.1551, 0.486, 0.4558], ["C", "8f", 0.2288, 0.3778, 0.9438], ["O", "4e", 0, 0.0128, 0.25], ["O", "8f", 0.0106, 0.2878, 0.4414], ["O", "8f", 0.1288, 0.1183, 0.9625], ["O", "8f", 0.1998, 0.3318, 0.8142], ["O", "8f", 0.236, 0.1645, 0.5795]], "relaxed_in": "r²SCAN+rVV10", "starting_structure": "a measured one from the Crystallography Open Database"}, "values": {"gap_slope_with_pressure_meV_per_GPa": -32.5, "gap_slope_with_log_volume_eV": 1.59, "least_direct_gap_slope_with_log_volume_eV": 1.54, "hydrostatic_bulk_modulus_GPa": 48.8}, "ground_state": {"method": "r²SCAN+rVV10", "program": "dft", "energy_above_hull_meV_per_atom": 137, "band_gap_eV": 3.27, "magnetic_order": "none"}, "notes_on_the_results": {"notes": ["With 2% less and more volume (steps of 0.02 in ln V), and the shape and atoms relaxed, the pressure changes by +1.03 and −0.92 GPa, which is a bulk modulus of 48.8 GPa. Each 1% of volume changes a by 0.30%, b by 0.05% and c by 0.57%, and the angles too.", "The r²SCAN+rVV10 gap changes by −33 meV when squeezed and by +30 meV when stretched, so dE/d ln V is 1.59 eV and dE/dP is −32.5 meV per GPa.", "The least direct gap changes by −33 meV when squeezed and by +29 meV when stretched, so its dE/d ln V is 1.54 eV and its dE/dP is −31.6 meV per GPa."]}, "run_times": {"this_property": ["r²SCAN+rVV10 relaxation in a fixed cell, 9 runs (50 atoms, 90 k-points): from 27 s (4 steps) to 1.7 min (7 steps) on 16 vCPUs, summing to 10 min.", "r²SCAN+rVV10 single point with band energies, 3 runs (50 atoms, 3×3×3 k-mesh, bands at 33 k-points): 8 to 22 s each on 16 vCPUs, summing to 45 s.", "Together these used 3.0 vCPU-hours."]}}